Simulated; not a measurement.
{"formula": "Y3PTe2", "space_group": "C2/m", "property": "relaxed structure and formation energy", "method": {"name": "r²SCAN+rVV10", "program": "dft"}, "notes": ["A learned potential took the relaxation's first steps, and DFT finished it. No distortion of lower symmetry was looked for, except any that an order of spins or orbitals brings, so the crystal may be unstable against one.", "The values with spin–orbit coupling rest on a further run, with no atom moved. All the others leave it out.", "The hull is built from a list of measured and predicted phases of these elements, in the same method. Most of those were relaxed by a learned potential and then loosely by DFT, which in a few left the potential's cell as it was.", "In our tests the cohesive energies of 22 transition metals missed by 0.4 eV per atom on average, and a compound carries its elements' errors in proportion.", "The states at the Fermi level are averaged over about 0.1 eV.", "A label such as Y1 counts that element's sites, in the structure's order.", "The formation energy is relative to hcp Y (ferromagnetic in r²SCAN+rVV10, unlike the real metal; the moments lower that metal by about 40 meV per Y atom), black P (measured enthalpies usually start from red P or else from white P, which lies higher) and trigonal Te.", "Our list of phases has no other structure of this formula, so none was compared."], "structure": {"cell": {"a": 7.272, "b": 12.576, "c": 7.442, "beta": 108.98}, "sites": [["Y", "4i", 0.2875, 0, 0.7867], ["Y", "8j", 0.2473, 0.3209, 0.7811], ["P", "4g", 0, 0.332, 0], ["Te", "2a", 0, 0, 0], ["Te", "2d", 0, 0.5, 0.5], ["Te", "4h", 0, 0.1587, 0.5]], "relaxed_in": "r²SCAN+rVV10", "before_relaxation": {"source": "a calculated one from the Alexandria database", "space_group": "C2/m", "cell": {"a": 7.311, "b": 12.635, "c": 7.482, "beta": 109.01}, "sites": [["Y", "4i", 0.2889, 0, 0.7875], ["Y", "8j", 0.2464, 0.3204, 0.7817], ["P", "4g", 0, 0.3318, 0], ["Te", "2a", 0, 0, 0], ["Te", "2d", 0, 0.5, 0.5], ["Te", "4h", 0, 0.1582, 0.5]]}}, "values": {"formation_energy_eV_per_atom": -1.74, "energy_above_hull_meV_per_atom": 12, "cohesive_energy_eV_per_atom": 5.34, "band_gap_eV": 0.0, "states_at_fermi_level_per_eV_per_atom": 0.42, "unenhanced_sommerfeld_coefficient_mJ_per_K2_per_mol_of_atoms": 0.99, "density_g_per_cm3": 5.71, "volume_Å3_per_atom": 26.82, "magnetic_order": "none", "formation_energy_with_spin_orbit_eV_per_atom": -1.734, "band_gap_with_spin_orbit_eV": 0.0, "states_at_fermi_level_with_spin_orbit_per_eV_per_atom": 0.42, "dimensions_of_bonding": 3, "is_polar": false, "nearest_neighbours_Å": {"Y–P": 2.79, "Y–Te": 3.01}, "neighbours": {"Y1": "2 P at 2.79 Å, 4 Te (2 at 3.01 and 2 at 3.16 Å) and 1 Y at 3.64 Å [YP₂Te₄ octahedron, angles 78 to 98°]", "Y2": "2 P at 2.79 Å and 4 Te at 3.03 to 3.21 Å [YP₂Te₄ octahedron, angles 81 to 97°]", "P": "6 Y at 2.79 Å", "Te1": "6 Y (2 at 3.01 and 4 at 3.03 Å)", "Te2": "6 Y (2 at 3.01 and 4 at 3.20 Å)", "Te3": "6 Y (2 at 3.05, 2 at 3.16 and 2 at 3.21 Å)"}, "lowest_mixture_of_other_formulas": [{"formula": "Y2PTe", "space_group": "P6_3/mmc", "share_of_atoms": 0.5, "formation_energy_eV_per_atom": -1.838, "structure_is_by_analogy": true}, {"formula": "Y6PTe5", "space_group": "C2/m", "share_of_atoms": 0.5, "formation_energy_eV_per_atom": -1.667, "structure_is_by_analogy": true}], "energy_above_that_mixture_meV_per_atom": 12}, "notes_on_the_results": {"notes": ["Through its 2 P and 4 Te, each Y shares edges with 12 Y, and corners with 6 Y (Y–P/Te–Y 171 to 180°).", "No lower state came from starting with parallel spins."], "on_the_method": {"known_error": "On compounds with a large volume per atom in our tests, it missed measured formation enthalpies by 0.06 eV per atom and volumes by 1.7% on average. Its competing phases and elements may have used any of our builds. Put on one zero, their energies agreed within 0.13 meV per atom in nine of ten, but about one magnetic run in fifty ended in another state."}}, "run_times": {"relaxation_and_ground_state": ["The learned potential PET-MAD, first guess at the structure, which DFT may not use (12 atoms): 15 s on 4 vCPUs (AMD EPYC).", "r²SCAN+rVV10 single point, 2 runs (12 atoms): 16 s (96 k-points, light settings) and 20 s (30 k-points, spin-polarised) on 4 vCPUs (AMD EPYC).", "r²SCAN+rVV10 single point, 3 runs (12 atoms): from 8 s (96 k-points, spin-polarised, light settings) to 14 s (288 k-points) on 16 vCPUs (AMD EPYC), summing to 33 s.", "r²SCAN+rVV10 relaxation (12 atoms, 5×5×5 k-mesh, 5 steps): 13 s on 16 vCPUs (AMD EPYC).", "r²SCAN+rVV10 single point with band energies (12 atoms, 160 k-points, bands at 241 k-points): 17 s on 16 vCPUs (AMD EPYC).", "r²SCAN+rVV10 single point with density of states (12 atoms, 63 k-points, 504-point k-mesh for the density of states): 13 s on 16 vCPUs (AMD EPYC).", "r²SCAN+rVV10+SOC single point with density of states (12 atoms, 63 k-points, 504-point k-mesh for the density of states): 50 s on 16 vCPUs (AMD EPYC).", "Together these used 37 vCPU-minutes."]}}